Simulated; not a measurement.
{"formula": "GdSi3N5", "space_group": "P2_12_12_1", "property": "Mössbauer parameters", "of": {"nucleus": "155Gd"}, "method": {"name": "r²SCAN", "program": "dft", "known_error": "In our tests its isomer shifts missed 17 measured ones by 0.02 mm/s on average, of a range of 0.7."}, "notes": ["The parameters are for atoms at rest. Velocities are for the γ ray of 86.5 keV. The coupling is eQVzz, for the ground level's tabulated quadrupole moment Q of +1270 mb (Stone, IAEA, INDC(NDS)-0833, 2021).", "The isomer shift is against a source in SmPd₃, from the density at the nucleus by a straight line that is fitted to the measured shifts of 17 sites. Thirteen of those sites are in closely related silicides, and none is in an oxide. In our tests on three metals, Vzz was 0.4 to 1.6 times the measured one.", "Spin–orbit coupling is left out, which can move the gradients at and beside Gd. In our tests it moved some heavy elements' by next to nothing, and Bi's in Bi₂Se₃ by over half.", "The gradients are those of the magnetic state, whose order, uneven filling of the orbitals or slight distortion can give a site a gradient or an asymmetry that the structure's symmetry forbids.", "Where the asymmetry is near 1, the signs and Vzz's axis say little.", "The remaining notes are on the crystal's structure and ground state.", "The gap in r²SCAN is typically 20 to 30% too narrow, by our tests.", "r²SCAN can choose the wrong magnetic order, or give one to a crystal that really has none."], "caution": "The crystal's structure or ground state is in some doubt; see the notes after the results.", "values": {"sites": {"Gd": {"isomer_shift_mm_per_s": 0.58, "quadrupole_coupling_mm_per_s": -8.52, "Vzz_1e21_V_per_m2": -19.3, "asymmetry": 0.96, "Vzz_axis": "at 55° to its shortest bond (to N)"}}}, "structure": {"cell": {"a": 4.734, "b": 7.77, "c": 11.173}, "sites": [["Gd", "4a", 0.0008, 0.056, 0.3233], ["Si", "4a", 0.0083, 0.7921, 0.5826], ["Si", "4a", 0.0262, 0.6625, 0.8365], ["Si", "4a", 0.0351, 0.9648, 0.0402], ["N", "4a", 0.0664, 0.8433, 0.9172], ["N", "4a", 0.1776, 0.8847, 0.1691], ["N", "4a", 0.179, 0.7057, 0.7013], ["N", "4a", 0.1978, 0.4795, 0.9026], ["N", "4a", 0.2201, 0.1465, 0.9852]], "relaxed_in": "r²SCAN", "starting_structure": "a guess, made by putting other elements into another crystal's structure, and relaxing or resizing it with learned potentials"}, "ground_state": {"method": "r²SCAN", "program": "dft", "energy_above_hull_meV_per_atom": 24, "magnetic_order": "ferromagnetic", "kind_of_order_is_decided_in_this_method": false}, "notes_on_the_results": {"notes": ["No hyperfine field is given, since in our tests at Eu and Gd its contact part was 3 to 8 times the whole measured field.", "The remaining notes are on the crystal's structure and ground state.", "The magnetic order is undecided, since the lowest states are too close to rank with confidence."]}, "run_times": {"this_property": ["r²SCAN single point with electric field gradients (36 atoms, 96 k-points, spin-polarised): 64 s on 16 vCPUs (AMD EPYC)."]}}